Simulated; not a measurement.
{"formula": "Rb2BaCr3F12", "space_group": "R-3m", "property": "band gap", "method": {"name": "HSE06, without phonons or spin–orbit coupling", "program": "dft", "known_error": "In our tests HSE06 and r²SCAN disagreed on which magnets are half-metals, as on Co₂MnSi and Co₂FeSi, and we have no test of one spin's gap against measurement."}, "notes": ["HSE06 exaggerates a metal's splitting of the spins, and can make a half-metal of one that really has no such gap, or no moments.", "The calculation keeps the crystal's symmetry, so it could miss a gap that needs orbitals or charges to order, or atoms to pair.", "The remaining notes are on the crystal's structure and ground state.", "r²SCAN+U can choose the wrong magnetic order, or give one to a crystal that really has none."], "caution": "The crystal's structure or ground state is in some doubt; see the notes after the results.", "structure": {"cell": {"a": 7.564, "c": 17.456}, "sites": [["Rb", "6c", 0, 0, 0.3868], ["Ba", "3a", 0, 0, 0], ["Cr", "9d", 0.5, 0, 0.5], ["F", "18h", 0.1242, 0.8758, 0.1477], ["F", "18h", 0.1457, 0.8543, 0.7253]], "relaxed_in": "r²SCAN+U (U = 1 eV on Cr)", "starting_structure": "a calculated one from the Alexandria database"}, "values": {"band_gap_eV": 0.0, "gap_of_one_spin_eV": 9.1, "sizes_of_the_largest_moments_within_atomic_spheres_μB": {"Cr": 2.67}}, "ground_state": {"method": "r²SCAN+U", "program": "dft", "energy_above_hull_meV_per_atom": 32, "band_gap_eV": 0.0, "magnetic_order": "ferromagnetic", "kind_of_order_is_decided_in_this_method": false}, "notes_on_the_results": {"notes": ["It is a half-metal in HSE06: the minority spin has a gap of 9.10 eV, with the Fermi level about 6.2 eV above the gap's lower edge.", "In r²SCAN+U it is a half-metal too.", "The remaining notes are on the crystal's structure and ground state.", "The lowest calculated mixture of competing phases rests on the fitted energy of Cr, with which that metal's compounds are usually off by 0.1 eV for each of its atoms, and seldom by over 0.3. Alloys and other metal-rich compounds of Cr are left out in r²SCAN+U, and one of them might lower the mixture.", "The magnetic order is undecided, since the lowest states are too close to rank with confidence.", "The ground state's Fermi level lies about 0.2 eV above a gap of about 2.2 eV, with 1 electron between them for every 18 atoms.", "The crystal comes out as a metal with its U, which suits insulators: a U favours moments, and an order of charges or orbitals that would open a gap can be missed."]}, "run_times": {"this_property": ["HSE06 single point with band energies (18 atoms, 4×4×4 k-mesh, bands at 4 k-points, spin-polarised): 49 s on 16 vCPUs (AMD EPYC).", "HSE06 single point with band energies (18 atoms, 4×4×4 k-mesh, bands at 4 k-points, spin-polarised): 36 s on 32 vCPUs (AMD EPYC).", "PBEsol+U single point, 2 runs (18 atoms, 2×2×2 k-mesh, spin-polarised): 4 s each on 4 vCPUs (AMD EPYC).", "PBEsol+U search for the lowest filling of the orbitals (18 atoms, 2×2×2 k-mesh, spin-polarised, light settings): 15 s on 4 vCPUs (AMD EPYC).", "Together these used 34 vCPU-minutes."]}}